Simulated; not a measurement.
{"fragment": "Rh(hfac)(CO)2", "formula": "RhC7HO4F6", "covered_by": "B*, 20 in the cell, or 11.2 a nm²", "abbreviations": {"hfac": "hexafluoroacetylacetonate, C5HO2F6"}, "face": "Rh(211)", "about": "Part of a network of reactions for the thermal atomic layer deposition of Rh on itself. The slab was cut from the crystal at rev-vdW-DF2's lattice (a = 3.811 Å), and is 8.4 Å thick, with its lowest 50% of atoms held. It has (111) terraces three atoms wide, between (100) steps. In rev-vdW-DF2's tests of this slab with Cl, CO and an adatom, a finer k-mesh than the energies' moved an energy of adsorption by up to 0.02 eV (1.3%), a wider cell (where the site was the same) by 0.006 eV (0.4%), and more held layers by 0.03 eV (1.7%), where the percentages are of those energies' mean size. The clean slab has no moment in rev-vdW-DF2, but r²SCAN+rVV10 has a magnetic state that is 2 meV an atom lower, which isn't used.", "method": "Plane-wave PAW DFT in our DFT code. rev-vdW-DF2 made the structures and vibrations, from starts that learned potentials proposed, and r²SCAN+rVV10, optB88-vdW and RPBE are single points on those structures. optB88-vdW is close kin to rev-vdW-DF2, so their agreement shows little. RPBE has no dispersion, so it binds large fragments too weakly, to the slab and to each other. A star marks what is adsorbed. Energies are electronic, with no zero-point energy unless they say so. PET-MAD ran with D3 dispersion. The slab is Rh120, with its lowest 60 atoms held, in a cell of 1.78 nm² by 27.5 Å, with a dipole correction. Its k-mesh is 2×2 shifted for structures and 2×2 shifted for energies, which are extrapolated from a Gaussian smearing of 0.2 eV. Each energy had a search for lower electronic states. rev-vdW-DF2's also tested for a magnet, and the other methods have spin only where it found one. In a bond or a structure the slab's atoms are marked (s) and the layer's (l), and z is from the slab's highest atom under the layer alone. Atoms count as bonded within 1.22 times the sum of their covalent radii plus 0.1 Å, and hollows of different stacking aren't told apart. Wavenumbers are with the slab held still, so by the reduced mass the stretch of a bond to one of its atoms is too low, by up to about half where that atom is much the lighter. The layer is held still too, so the stretch of a heavy atom's bond to one of its light atoms can be several times too low. The layer serves as the surface. Its atoms stay near their places in the lowest arrangement found in which all touch the slab, and none of the slab's moves by over about 1.8 Å. Each energy is taken against that layer alone. Whatever the equation names is added to the whole layer. Whether such a layer would form, or last at a process's temperature, isn't tested here.", "the_layer_alone_in_rev-vdW-DF2": {"copies_by_their_bonds": {"B to 5 Rh": 11, "B to 6 Rh": 6, "B to 7 Rh": 2, "B to 3 Rh": 1}, "contacts_of_bonding_length_between_copies": {"B–B": 2}, "copies_under_a_slab_atom": 9, "it_rebuilds_the_face": "It moves atoms of the slab by up to about 1.6 Å."}, "known_errors": ["Against 9 binding energies of H, O and small molecules on Ru, Rh and Ir, derived from measurements, the mean absolute error was 0.33 eV (29% of the mean size) in rev-vdW-DF2, 0.49 (43%) in r²SCAN+rVV10, 0.33 (29%) in optB88-vdW and 0.29 (25%) in RPBE. In rev-vdW-DF2, all of them were too strong. RPBE's error is mostly that of NH₃ and two alkanes, which it binds too weakly or not at all. In rev-vdW-DF2, 7 differences between them of over 0.2 eV (0.61 on average) were 25% off, and 100% had the right sign. So rev-vdW-DF2 missed our pass mark (0.2 eV and 25%, with differences under 50% off and 85% right in sign). Trends between faces are barely tested. No measured case had a halogen, a precursor or a large ligand, or was on Mo or a compound.", "In all 26 whole reactions that were checked against tabulated enthalpies (of metal halides, carbonyls and RuO₄), all four methods put the way from the gaseous precursor to the film too far uphill, by a mean 1.6 to 1.9 eV a molecule (47% to 57% of the mean size). Their spread doesn't show this error, and how it's shared among the steps is unknown.", "That check is of clean faces. Among spectators only two values were checked, water's binding among O on Ru and CO's barrier to burning among O on Rh (with 0.44 of a layer, against the measured 0.5), and the mean absolute error was 0.18 eV (20% of the mean size) in rev-vdW-DF2, 0.33 (37%) in r²SCAN+rVV10, 0.18 (21%) in optB88-vdW and 0.27 (30%) in RPBE. These are too few for a pass.", "A lower arrangement may exist. A fragment that is no step's reactant has seldom had such a start.", "Of 161 random states and tops on covered faces, a search twice as long from another seed found one lower by over 0.1 eV for 29 (18%), by 1.12 eV at most, and only a higher one for 25. It found one for 1 of the 2 that had none.", "In 14 random cases with no spin in the narrower cells, VASP's r²SCAN+rVV10 gave the saddles' heights over their two ends within 0.008 eV of this program's on average (1.0% of their mean size), and 0.04 eV at worst."], "search": "The learned potential PET-MAD relaxed 112 starts, and then 96 changes to the lowest. The starts brought the free molecule down onto the layer, and as that could bond its centre to the surface, 72 more were docked. Another learned potential relaxed the lowest again, with more starts. DFT relaxed 4 of the proposed structures.", "reaction": "Rh(hfac)(CO)2(g) → Rh(hfac)(CO)2*", "its_energy_eV": {"covered": {"rev-vdW-DF2": -3.27, "r²SCAN+rVV10": -3.96, "optB88-vdW": -3.25, "RPBE": -0.55, "range": "3.41 eV, 124% of their mean size (0.71 eV without RPBE)", "signs": "agree"}, "clean": {"rev-vdW-DF2": -4.04, "r²SCAN+rVV10": -4.8, "optB88-vdW": -4.08, "RPBE": -1.51}}, "rise_from_the_clean_face_eV": {"rev-vdW-DF2": 0.77, "r²SCAN+rVV10": 0.84, "optB88-vdW": 0.82, "RPBE": 0.96, "range": "0.19 eV, 22% of their mean size (0.07 eV without RPBE)", "signs": "agree"}, "in_rev-vdW-DF2": {"bonded": "Rh to 1 B and 3 Rh; C to 1 Rh (×5)", "bonded_on_the_clean_face": "Rh to 5 Rh; C to 1 Rh (×4); O to 1 Rh", "bonds_to_the_slab_Å": {"Rh1–B(l)": [2.11], "Rh1–Rh(s)": [2.65, 2.75, 2.91], "C2–Rh(s)": [1.98], "C4–Rh(s)": [1.94], "C7–Rh(s)": [2.17], "C8–Rh(s)": [2.25], "C10–Rh(s)": [2.32]}, "own_bonds_Å": {"Rh1–C2": 2.08, "C2–O3": 1.17, "Rh1–C4": 2.09, "C4–O5": 1.17, "Rh1–O6": 2.18, "O6–C7": 1.32, "C7–C8": 1.47, "C8–C10": 1.45, "Rh1–O11": 2.08, "C10–O11": 1.3, "C10–C12": 1.54, "C12–F13": 1.35, "C12–F14": 1.37, "C12–F15": 1.35, "C7–C16": 1.54, "C16–F17": 1.35, "C16–F18": 1.36, "C16–F19": 1.36}, "bader_charge_e": -0.83, "bader_charges_e": {"Rh1": 0.57, "C2": 0.86, "O3": -1.06, "C4": 0.87, "O5": -1.07, "O6": -1.01, "C7": 0.63, "C8": -0.12, "C10": 0.7, "O11": -1.02, "C12": 1.75, "F13": -0.64, "F14": -0.64, "F15": -0.61, "C16": 1.76, "F17": -0.64, "F18": -0.64, "F19": -0.61}, "work_function_eV": {"the_layer_alone": 5.22, "with_it": 5.61}, "wavenumbers_cm-1": "41 51 58 62 65 66 76 79 93 106 130 145 156 163 199 205 209 222 233 259 282 333 337 368 376 398 420 432 448 453 458 467 492 501 552 564 596 629 658 714 770 803 889 1001 1042 1062 1074 1100 1105 1167 1217 1299 1350 1369 1857 1877 2999", "structure_Å": "Rh1 0.00 0.00 1.24; C2 -0.94 -1.84 1.45; O3 -1.23 -2.41 2.43; C4 -1.87 0.92 1.28; O5 -2.48 1.20 2.25; O6 0.78 2.00 1.62; C7 2.08 2.24 1.63; C8 3.07 1.16 1.48; H9 4.11 1.48 1.59; C10 2.81 -0.21 1.87; O11 1.67 -0.73 2.23; C12 4.00 -0.99 2.46; F13 3.87 -2.32 2.30; F14 5.20 -0.61 1.94; F15 4.05 -0.74 3.79; C16 2.48 3.40 2.56; F17 1.65 4.45 2.45; F18 3.74 3.83 2.32; F19 2.43 2.97 3.85; Rh(s) 2.40 0.11 -0.39; Rh(s) -1.64 0.89 -0.65; Rh(s) -0.96 -1.88 -0.53; B(l) 0.27 -0.18 -0.84; Rh(s) 1.72 2.79 -0.44"}, "notes": ["Rh(hfac)(CO)2* is bound differently on the clean face (Rh to 5 Rh; C to 1 Rh (×4); O to 1 Rh), so the two faces' values are of unlike states."], "run_times": ["a search for a fragment's layers with the learned potential PET-MAD (162 atoms): 10,032 s on 16 vCPUs (AMD EPYC).", "anneals by molecular dynamics, and relaxations with a learned potential, and not DFT (140 atoms): 76 s on one shared H100.", "relaxations with a learned potential, and not DFT, 2 runs (140 to 159 atoms): 1 to 53 s each on one shared H100.", "rev-vdW-DF2 relaxation of a slab in our DFT code, 8 runs (140 to 159 atoms): 194 to 1,957 s each on 16 vCPUs (AMD EPYC, Intel Xeon).", "rev-vdW-DF2 single point on a slab in our DFT code, with a search for lower electronic states, 5 runs (140 to 159 atoms): 91 to 2,401 s each on 16 vCPUs (AMD EPYC, Intel Xeon).", "a search for a fragment's poses with the learned potential PET-MAD (159 atoms): 2,841 s on 16 vCPUs (AMD EPYC).", "r²SCAN+rVV10 single point on a slab in our DFT code, with a search for lower electronic states, 2 runs (140 to 159 atoms): 618 to 624 s each on 16 vCPUs (Intel Xeon).", "optB88-vdW single point on a slab in our DFT code, with a search for lower electronic states, 2 runs (140 to 159 atoms): 137 to 731 s each on 16 vCPUs (AMD EPYC, Intel Xeon).", "RPBE single point on a slab in our DFT code, with a search for lower electronic states, 2 runs (140 to 159 atoms): 81 to 272 s each on 16 vCPUs (AMD EPYC, Intel Xeon).", "rev-vdW-DF2 force constants of an adsorbate by finite differences in our DFT code, 4 runs (159 atoms): 1,320 to 4,026 s each on 16 vCPUs (AMD EPYC, Intel Xeon)."]}